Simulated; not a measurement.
{"formula": "KGdPdO3", "space_group": "C2/m", "property": "band gap and magnetic moments under pressure", "method": {"name": "r²SCAN, from cells of slightly less and more volume with the shape and atoms relaxed, at 0 K", "program": "dft", "known_error": "In our tests of r²SCAN on nine mostly stiff crystals without moments, the gap's dE/d ln V was on average 1.0 eV from the measured one and its dE/dP 7 meV per GPa, though a soft crystal's error per GPa can be many times that, and those tests say nothing of a magnet's slopes."}, "notes": ["The remaining notes are on the crystal's structure and ground state.", "r²SCAN can choose the wrong magnetic order, or give one to a crystal that really has none."], "caution": "Some of these results are doubtful; see the notes after them.", "values": {"gap_slope_with_pressure_meV_per_GPa": 9.8, "gap_slope_with_log_volume_eV": -0.71, "least_direct_gap_slope_with_log_volume_eV": -0.81, "log_moment_slope_with_log_volume": 0.01, "hydrostatic_bulk_modulus_GPa": 72.8}, "structure": {"cell": {"a": 13.033, "b": 3.908, "c": 7.337, "beta": 104.48}, "sites": [["K", "4i", 0.1436, 0, 0.0635], ["Gd", "4i", 0.15, 0, 0.5768], ["Pd", "4i", 0.4929, 0, 0.7245], ["O", "4i", 0.0064, 0, 0.3115], ["O", "4i", 0.3293, 0, 0.6319], ["O", "4i", 0.3471, 0, 0.2268]], "relaxed_in": "r²SCAN", "starting_structure": "a measured one from the Crystallography Open Database"}, "ground_state": {"method": "r²SCAN", "program": "dft", "energy_above_hull_meV_per_atom": 6, "band_gap_eV": 0.99, "magnetic_order": "antiferromagnetic"}, "notes_on_the_results": {"notes": ["With 2% less and more volume (steps of 0.02 in ln V), and the shape and atoms relaxed, in the same magnetic order, the pressure changes by +1.53 and −1.38 GPa, which is a bulk modulus of 72.8 GPa. Each 1% of volume changes a by 0.16%, b by 0.13% and c by 0.71%, and the angles too.", "The r²SCAN gap changes by +15 meV when squeezed and by −14 meV when stretched, so dE/d ln V is −0.71 eV and dE/dP is 9.8 meV per GPa.", "The least direct gap changes by +16 meV when squeezed and by −16 meV when stretched, so its dE/d ln V is −0.81 eV and its dE/dP is 11.1 meV per GPa.", "The integral of the spin density's size, which is 1.18 μB per atom, changes by −0.02% when squeezed and by +0.02% when stretched, so d ln m/d ln V is 0.01.", "A slope of under 1 eV in the volume is within the method's error, so even its sign is unsure.", "The remaining notes are on the crystal's structure and ground state.", "At its size, the gap in r²SCAN is typically 20 to 40% too narrow, by our tests, and can be under half the real one."]}, "run_times": {"this_property": ["r²SCAN relaxation in a fixed cell, 7 runs (12 atoms, 225 k-points, spin-polarised): from 38 s (2 steps) to 79 s (6 steps) on 16 vCPUs (AMD EPYC), summing to 6.7 min.", "r²SCAN single point with band energies, 3 runs (12 atoms, 225 k-points, bands at 65 k-points, spin-polarised): 28 to 34 s each on 16 vCPUs (AMD EPYC), summing to 92 s.", "Together these used 2.2 vCPU-hours."]}}